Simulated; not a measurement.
{"material": "amorphous As₁₃Se₅₈S₂₉", "nominal_atomic_percent": {"As": 13.0, "S": 29.0, "Se": 58.0}, "how_its_cells_were_made": "A learned potential (a NEP) cooled 6 melts of about 100 atoms (starting temperature 1200 K) at 0.7 K/ps, under 0.3 GPa, and another, PET-MAD, annealed them. VASP, in r²SCAN+rVV10 without spin, then relaxed each glass's atoms and volume at 0 K. The melts were cooled under a load, which was chosen to bring six trial glasses near their measured densities. So fast a quench leaves more disorder than a real glass has, and the composition may really crystallise or unmix.", "cell": "Number 2 of 6. One cell's values scatter about the glass's.", "atoms_in_the_cell": {"As": 14, "S": 29, "Se": 58}, "structure": {"method": "A learned potential's quench, last relaxed in r²SCAN+rVV10 by our DFT code.", "cubic_cell_side_angstrom": 14.39, "positions_angstrom": {"As": [[13.9, 7.92, 8.9], [5.12, 6.81, 8.26], [4.66, 2.2, 13.06], [10.85, 8.55, 10.72], [12.69, 0.63, 13.05], [9.25, 5.93, 8.91], [9.45, 7.41, 0.92], [5.42, 12.93, 8.35], [3.74, 1.14, 7.06], [0.39, 4.45, 0.56], [1.34, 5.46, 6.48], [9.06, 12.13, 12.66], [10.81, 5.45, 5.54], [8.41, 5.32, 13.13]], "S": [[0.52, 0.29, 12.67], [11.0, 11.46, 6.32], [6.74, 4.04, 1.49], [14.09, 4.88, 12.8], [8.53, 2.87, 10.03], [3.0, 6.52, 9.0], [3.53, 7.4, 3.27], [13.67, 8.43, 12.79], [11.45, 5.07, 1.93], [7.58, 4.66, 9.89], [0.54, 2.55, 5.24], [3.34, 4.81, 11.82], [2.47, 0.16, 3.8], [5.16, 3.73, 5.69], [6.02, 11.3, 2.84], [10.37, 6.42, 13.45], [12.28, 7.13, 5.08], [11.63, 8.05, 8.6], [8.89, 9.89, 12.88], [1.24, 10.82, 0.06], [12.17, 13.87, 0.55], [11.35, 8.5, 3.87], [4.95, 6.02, 12.22], [2.85, 2.09, 0.18], [11.3, 1.2, 6.05], [2.02, 11.57, 11.0], [14.33, 4.46, 4.92], [0.75, 10.5, 3.54], [5.79, 0.23, 12.99]], "Se": [[5.76, 11.85, 6.17], [1.83, 0.15, 0.05], [6.41, 9.29, 1.82], [7.26, 7.1, 14.39], [5.7, 7.86, 3.5], [8.77, 6.56, 4.76], [3.17, 10.21, 9.59], [13.07, 13.53, 4.13], [13.94, 5.65, 8.05], [13.44, 6.05, 1.83], [6.05, 12.62, 1.09], [10.96, 12.47, 4.36], [1.66, 7.85, 5.9], [7.7, 11.96, 10.66], [14.35, 11.18, 10.41], [11.17, 10.8, 9.92], [2.86, 10.95, 3.27], [0.1, 0.26, 9.14], [8.52, 3.21, 6.66], [0.64, 6.77, 12.18], [9.5, 8.79, 5.05], [12.22, 2.67, 14.31], [14.09, 12.48, 8.42], [6.01, 0.83, 7.81], [9.96, 9.72, 0.44], [4.95, 9.53, 10.95], [4.86, 5.92, 6.01], [8.15, 13.7, 1.26], [3.38, 5.38, 2.4], [7.17, 3.58, 4.79], [8.68, 3.62, 0.5], [1.84, 2.19, 3.38], [4.17, 8.07, 12.62], [11.15, 5.07, 10.2], [4.57, 8.8, 7.05], [3.48, 1.52, 11.05], [12.07, 2.57, 7.59], [12.36, 1.27, 1.91], [14.15, 9.15, 0.41], [11.1, 3.83, 3.73], [7.61, 0.85, 2.95], [8.67, 13.43, 9.09], [3.07, 13.5, 8.18], [3.13, 10.23, 0.92], [5.89, 2.02, 1.78], [10.13, 3.38, 11.52], [3.38, 4.42, 9.61], [4.42, 0.29, 4.9], [9.0, 12.07, 7.11], [14.32, 9.11, 6.84], [6.7, 9.94, 7.2], [4.62, 13.84, 11.24], [12.4, 1.28, 9.52], [9.12, 0.94, 6.5], [8.57, 7.98, 10.01], [11.28, 12.26, 11.76], [14.04, 12.15, 2.48], [2.29, 5.97, 0.38]]}}, "density": {"method": "The volume that VASP's r²SCAN+rVV10 gave after the learned potential's quench.", "known_error": "It was about 4% under the measured density in 32 chalcogenide glasses and films.", "g_per_cm3": 3.66}, "thermal_conductivity": {"method": "Calculated by the harmonic theory of Allen and Feldman, in r²SCAN+rVV10 without spin, by our plane-wave PAW DFT code. That relaxed the cell's atoms again at its volume, to 0.003 eV/Å, and found its force constants by perturbation theory, at 300 eV and Γ. They were interpolated to 4×4×4 wavevectors, with the long-ranged forces of the Born charges. A mode's diffusivity sums its couplings to the others by the heat flux, and we gave that sum's delta function a Gaussian's standard deviation of 0.42 meV, which is four spacings of the lower half of the modes. The modes have Bose–Einstein statistics, and the structure is frozen at every temperature. Anharmonicity, the long free paths of sound waves, any electrons' heat and a film's interfaces are left out.", "known_error": "It usually reads low, and it failed its check on changes. For about 35 chalcogenide glasses and films at room temperature, it gave a median of about 0.75 of the measured value, and 0.6 to 1.15 for eight in ten. Most bulk selenides read about 0.7, as did Ge₂Sb₂Te₅, the best-measured film, while one laboratory's films and two Te-rich glasses mostly read high. It followed the changes among bulk Ge–Ga–Se glasses, but among like tellurides it did worse than assuming none. Other temperatures are unchecked, and many such glasses soften or crystallise below 600 K.", "cautions": ["Some of these results are doubtful; see the notes after them."], "at_300_k_w_per_m_k": 0.136, "along_x_y_and_z_at_300_k_w_per_m_k": [0.129, 0.153, 0.126], "by_temperature_w_per_m_k": {"100 K": 0.126, "150 K": 0.131, "200 K": 0.134, "250 K": 0.135, "300 K": 0.136, "400 K": 0.137, "500 K": 0.137, "600 K": 0.137}, "notes_on_the_results": {"cautions": ["In this cell, some interpolated modes away from Γ are imaginary, and are left out."]}}, "dielectric_response": {"method": "Perturbation theory in r²SCAN+rVV10 by our DFT code, on one shifted k-point, with the ions' part from the harmonic modes at Γ. One soft mode can dominate that part in a cell.", "known_error": "These weren't checked against measurements, and defect levels in a quenched cell's gap can inflate them. In 99 chalcogenide cells the electronic constant was a median 6% above that of a method in VASP, and the static one 9%.", "electronic_dielectric_constant": 6.75, "static_dielectric_constant": 9.08, "mean_born_charges_e": {"As": 1.71, "S": -0.53, "Se": -0.15}}, "run_times": ["r²SCAN+rVV10 relaxation, perturbation theory with a field and Allen–Feldman sums in our DFT code (101 atoms): 973 s on 16 vCPUs (AMD EPYC)."]}